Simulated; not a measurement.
{"formula": "La5Ru", "space_group": "C2/m", "property": "plasma frequency and Fermi velocity", "method": {"name": "r²SCAN", "program": "The DFT code and BoltzTraP2 26.3.1", "known_error": "In our tests on 28 metals, its plasma frequencies missed the measured ones by 13% in the median and were mostly too high, most of all in the magnets Fe and FeSn, at 1.7 and 2.6 times the measured."}, "notes": ["BoltzTraP2 interpolated the bands from 757 irreducible k-points. The sums over the Fermi surface are at 300 K, without spin–orbit coupling. The plasma frequency is Drude's, unscreened. All electrons are taken to have one mean free path λ, which isn't calculated. Correlations that make electrons heavier are left out.", "These are the figures of the magnetic order that is given, and can change much with that order."], "caution": "The crystal's structure or ground state is in some doubt; see the notes after the results.", "structure": {"cell": {"a": 12.439, "b": 3.901, "c": 8.547, "beta": 106.38}, "sites": [["La", "2a", 0, 0, 0], ["La", "4i", 0.3191, 0, 0.1799], ["La", "4i", 0.3856, 0, 0.611], ["Ru", "2c", 0, 0, 0.5]], "relaxed_in": "r²SCAN", "starting_structure": "a calculated one from the Alexandria database"}, "values": {"plasma_frequency_eV": 2.46, "rms_fermi_velocity_1e5_m_per_s": 3.27, "resistivity_times_mean_free_path_1e-16_ohm_m2": 28.4, "lowest_plasma_frequency_eV": 1.84, "highest_plasma_frequency_eV": 2.82, "resistivity_times_mean_free_path_along_best_axis_1e-16_ohm_m2": 22.4, "resistivity_times_mean_free_path_along_worst_axis_1e-16_ohm_m2": 44.9}, "ground_state": {"method": "r²SCAN", "program": "dft", "energy_above_hull_meV_per_atom": 95, "magnetic_order": "antiferromagnetic"}, "notes_on_the_results": {"notes": ["The plasma frequency is 2.82 eV along b, 2.62 at 12° from [10−1] and 1.84 at 10° from [101], with a root mean square of 2.46. On their own k-mesh, these sums have 0.72 states per eV and atom at the Fermi level.", "The resistivity times λ is 22.4 × 10⁻¹⁶ Ω m² along b, 25.8 at 13° from [10−1] and 44.9 at 9° from [101], with a harmonic mean of 28.4.", "The remaining notes are on the crystal's structure and ground state.", "Only some starts reach its moments, and DFT often gives such a metal moments that the real one lacks, so this one's may not be real."]}, "run_times": {"this_property": ["r²SCAN single point with band energies, 5 runs (6 atoms, 480 k-points, spin-polarised): from 2.1 min (bands at 757 k-points) to 2.7 min (bands at 320 k-points) on 16 vCPUs (Intel Xeon), summing to 12 min.", "BoltzTraP2, band interpolation and Boltzmann transport, 3 runs (6 atoms, 12 bands): from 4 s (111 irreducible k-points) to 6 s (757 irreducible k-points) on 4 vCPUs (Intel Xeon), summing to 15 s.", "Together these used 3.1 vCPU-hours."]}}